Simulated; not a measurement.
{"formula": "MnTiF6", "space_group": "R-3", "property": "refractive index and optical absorption", "method": {"name": "r²SCAN+U by independent particles, moved to HSE06's gap, without excitons, local fields, phonons or spin–orbit coupling", "program": "dft", "known_error": "We have no test on magnets, and in our tests on 54 other crystals with direct gaps over 1.2 eV, it missed the refractive index measured below the gap by 3% on average."}, "notes": ["In a magnet one shift for all transitions is crude, and those within an ion's own shell, which colour many such crystals, are missing.", "The onsets share the error of HSE06's gap. In our tests on 44 magnetic insulators of 3d metals, HSE06 missed the measured gap, mostly an edge of absorption, by 0.7 eV on average, and was usually too wide.", "The remaining notes are on the crystal's structure and ground state.", "In our tests on five chlorides and bromides, the gap in r²SCAN with a U was up to 1.5 eV too narrow. We have tested no fluoride, whose gap may be several eV too narrow.", "r²SCAN+U can choose the wrong magnetic order, or give one to a crystal that really has none."], "structure": {"cell": {"a": 5.291, "c": 13.864}, "sites": [["Mn", "3a", 0, 0, 0], ["Ti", "3b", 0, 0, 0.5], ["F", "18f", 0.0209, 0.4083, 0.245]], "relaxed_in": "r²SCAN+U (U = 1.7 eV on Mn and 1.4 eV on Ti)", "starting_structure": "a calculated one, made by putting other elements into a structure from the Materials Project or the Crystallography Open Database and relaxing it with the learned potential PET-OMat"}, "values": {"refractive_index_at_long_wavelengths": 1.58, "electronic_permittivity": 2.5, "refractive_index_at_589_nm": 1.61, "refractive_index_at_589_nm_by_polarisation": {"across c": 1.61, "along c": 1.62}, "birefringence_at_long_wavelengths": 0.009, "birefringence_at_589_nm": 0.011, "abbe_number": 25, "onset_of_direct_absorption_at_1_per_μm_eV": 3.94, "onset_above_band_gap_eV": 0.0, "onset_of_direct_absorption_at_10_per_μm_eV": 3.99, "direct_absorption_at_589_nm_per_μm": 0, "efficiency_of_an_ideal_solar_cell_0.5_μm_thick_by_direct_absorption_percent": 0.1}, "ground_state": {"method": "r²SCAN+U", "program": "dft", "energy_above_hull_meV_per_atom": 0, "magnetic_order": "antiferromagnetic"}, "notes_on_the_results": {"notes": ["Every transition is moved up by 1.16 eV, which makes the least direct gap 3.94 eV, as in HSE06. That is also its band gap.", "The transition across r²SCAN+U's least direct gap is weak: its Kane energy 2|p|²/m is 0.05 eV, as a mean over polarisations (0.07 across c and 0.01 along c). No transition at that point up to 3.0 eV higher has a mean Kane energy of 1 eV. But absorption is strong just above that gap, so the transition across the least direct gap doesn't describe the edge.", "The polarisations' onsets lie close together: their spread, from where one reaches 1 per μm to where all do, is 0.02 eV.", "Up to 11 eV, the mean ε₂, smoothed by 0.1 eV, has 5 peaks, of which the lowest in energy and the most prominent are 1.7 at 4.1 eV, 1.4 at 5.3 eV, 2.4 at 6.4 eV and 5.1 at 7.3 eV."]}, "run_times": {"this_property": ["HSE06 single point (16 atoms, 32 k-points, spin-polarised): 13 s on 16 vCPUs (AMD EPYC).", "r²SCAN+U single point with independent-particle optics (16 atoms, 196 k-points, 138 bands, k·p interpolation between the k-points, spin-polarised): 43 s on 16 vCPUs (AMD EPYC).", "r²SCAN+U single point with independent-particle optics (16 atoms, 196 k-points, 1 k-point for the optics, 46 empty bands, spin-polarised): 23 s on 16 vCPUs (AMD EPYC).", "Together these used 21 vCPU-minutes."]}}